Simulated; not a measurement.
{"formula": "CuBO2", "space_group": "I-42d", "property": "Seebeck coefficient against doping and temperature", "of": {"carriers": "electrons"}, "method": {"name": "Boltzmann equation at a constant relaxation time, on r²SCAN's bands with spin–orbit coupling", "program": "The DFT code and BoltzTraP2 26.3.1", "known_error": "In our only tests with gaps over 1 eV in r²SCAN, on three oxides and TiCoSb, whose gaps reach 2.2 eV, it fell short of all 14 measured coefficients, typically by a third."}, "notes": ["BoltzTraP2 interpolated the bands from 100 k-points that symmetry leaves distinct, and misses further points near the edges by about 1 meV.", "Each mass is that of one parabolic band with as many electrons and the same conductivity or Seebeck coefficient. Those are of the electrons alone, and count the undoped crystal's own among them.", "The values without an axis are for grains of all orientations side by side.", "While one sign of carrier conducts, the coefficient depends on how the relaxation time changes with energy, and not on its length. The second set of values has scattering in proportion to the density of states, which in doped crystals missed measurements by more, nearly always falling short, and sometimes had the wrong sign.", "The highest power factor is sought among the dopings of 10¹⁷ to 10²¹ per cm³ that give the coefficient the carriers' own sign, and leave the Fermi level within 0.5 eV of the gap.", "Doping only moves the Fermi level in the static crystal's bands, which is crude at 10²¹ per cm³. Phonon drag and polarons are left out, and whether the crystal can be so doped or so heated isn't calculated.", "The remaining notes are on the crystal's structure and ground state.", "r²SCAN binds monovalent Cu in oxides too weakly against divalent Cu and the metal, by about 0.1 eV for each Cu atom in our test against measurement. So it makes Cu₂O unstable against CuO and Cu, though the real one is stable.", "r²SCAN puts Cu's and Ag's filled d levels too high, so such a compound's gap is typically 0.8 to 1.5 eV too narrow, and can close."], "caution": "Some of these results are doubtful; see the notes after them.", "values": {"net_doping_per_cm3": [1e+18, 1e+19, 1e+20, 1e+21], "seebeck_coefficient_microvolt_per_K": {"300 K": [-413, -222, -73, null], "600 K": [-503, -307, -131, null], "900 K": [-525, -359, -174, null]}, "seebeck_coefficient_with_scattering_by_density_of_states_microvolt_per_K": {"300 K": [-364, -178, -48, null], "600 K": [-455, -261, -94, null], "900 K": [-484, -311, -131, null]}, "seebeck_coefficient_by_axis_microvolt_per_K": {"a": {"300 K": [-413, -222, -73, null], "600 K": [-503, -307, -131, null], "900 K": [-523, -359, -174, null]}, "c": {"300 K": [-413, -222, -73, null], "600 K": [-504, -308, -132, null], "900 K": [-529, -360, -175, null]}}, "conductivity_over_relaxation_time_1e18_per_ohm_m_s": {"300 K": [0.052, 0.52, 5.0, null], "600 K": [0.051, 0.51, 4.9, null], "900 K": [0.065, 0.5, 4.8, null]}, "conductivity_over_relaxation_time_by_axis_1e18_per_ohm_m_s": {"a": {"300 K": [0.056, 0.56, 5.4, null], "600 K": [0.054, 0.54, 5.3, null], "900 K": [0.07, 0.53, 5.2, null]}, "c": {"300 K": [0.045, 0.44, 4.3, null], "600 K": [0.044, 0.43, 4.2, null], "900 K": [0.056, 0.43, 4.2, null]}}, "undoped_seebeck_coefficient_microvolt_per_K": {"900 K": -560}, "undoped_seebeck_coefficient_with_scattering_by_density_of_states_microvolt_per_K": {"900 K": -545}, "undoped_seebeck_coefficient_by_axis_microvolt_per_K": {"a": {"900 K": -553}, "c": {"900 K": -576}}, "undoped_conductivity_over_relaxation_time_1e18_per_ohm_m_s": {"900 K": 0.032}, "undoped_conductivity_over_relaxation_time_by_axis_1e18_per_ohm_m_s": {"a": {"900 K": 0.035}, "c": {"900 K": 0.028}}, "undoped_carriers_of_each_sign_per_cm3": {"900 K": 6.4e+17}, "fermi_level_above_the_conduction_band_bottom_eV": {"300 K": [-0.06, 0.01, 0.14, null], "600 K": [-0.17, -0.05, 0.12, null], "900 K": [-0.29, -0.12, 0.1, null]}, "conductivity_mass_in_electron_masses": {"300 K": [0.54, 0.54, 0.56, null], "600 K": [0.55, 0.56, 0.57, null], "900 K": [0.57, 0.57, 0.58, null]}, "seebeck_mass_in_electron_masses": {"300 K": [0.54, 0.54, 0.54, null], "600 K": [0.54, 0.54, 0.55, null], "900 K": [0.55, 0.55, 0.55, null]}, "highest_power_factor_over_relaxation_time_1e10_W_per_m_K2_s": {"300 K": 3.1, "600 K": 8.5, "900 K": 15}, "doping_at_that_power_factor_per_cm3": {"300 K": 3e+19, "600 K": 1e+20, "900 K": 2e+20}, "seebeck_coefficient_at_that_power_factor_microvolt_per_K": {"300 K": -132, "600 K": -134, "900 K": -132}, "gap_of_these_bands_eV": 1.09}, "structure": {"cell": {"a": 4.326, "c": 6.856}, "sites": [["Cu", "4a", 0, 0, 0], ["B", "4b", 0, 0, 0.5], ["O", "8d", 0.3694, 0.25, 0.125]], "relaxed_in": "r²SCAN", "starting_structure": "a guess, made by putting other elements into a known structure and scaling its cell"}, "ground_state": {"method": "r²SCAN", "program": "dft", "energy_above_hull_meV_per_atom": 232, "magnetic_order": "none"}, "notes_on_the_results": {"notes": ["The undoped crystal's own electrons and holes change the coefficient by 10 μV/K or more up to 10¹⁸ per cm³ at 900 K, and the second set's often at heavier doping and lower temperature too. Those values hang on the gap, and on giving electrons and holes the same relaxation time. r²SCAN usually makes a gap too narrow. HSE06 gives these bands a gap of 2.85 eV.", "The bands have a gap of 1.09 eV, against a gap of 1.13 eV without spin–orbit coupling.", "Within 0.3 eV of their bottom, the conduction bands have minima at Γ (one valley).", "The undoped values hang on the gap, and the coefficient above all on the assumption that electrons and holes have the same relaxation time. At 300 and 600 K the gap is too wide for the sums to give them.", "A null Seebeck coefficient at one doping is where the Fermi level would lie over 0.5 eV beyond the gap, which wasn't calculated."]}, "run_times": {"this_property": ["r²SCAN+SOC single point with band energies (8 atoms, 128 k-points, bands at 66 k-points): 7 s on 16 vCPUs (AMD EPYC).", "r²SCAN+SOC single point with band energies, 2 runs (8 atoms, 128 k-points): 10 s (bands at 17 k-points) and 27 s (bands at 57 k-points) on 4 vCPUs (AMD EPYC).", "BoltzTraP2, band interpolation and Boltzmann transport (8 atoms, 16 bands, 100 irreducible k-points): 19 s on 4 vCPUs (AMD EPYC).", "BoltzTraP2, band interpolation and search for valleys (8 atoms, 16 bands, 100 irreducible k-points): 6 s on 4 vCPUs (AMD EPYC).", "Together these used 6.0 vCPU-minutes."]}}